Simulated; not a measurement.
{"property": "core-level binding energies and their shifts (XPS)", "surface": "amorphous SiO₂ with 4.1 OH per nm²", "species": "What this step leaves on the surface.", "step": "First ligand exchange, on amorphous SiO₂ with 4.1 OH per nm²: AlCl₃ monomer binds at O–H and loses Cl as HCl", "equation": "O–H* + AlCl₃ → O–AlCl₂* + HCl", "notation": "A star marks what is bound to the surface. AlCl₃ arrives as a monomer. Such compounds can form dimers or chains, and the energies leave out what it takes to part those.", "molecules": ["AlCl₃, aluminium trichloride", "HCl, hydrogen chloride"], "structure_from": "r²SCAN+rVV10 in our DFT code relaxed it, after a search with a learned potential. In that functional the step's energy is -1.38 eV, where a negative one is downhill. That doesn't show that the step occurs, and the product may have lower forms.", "series": ["Core levels after a step on several surfaces: AlCl₃ monomer binds at X–H and loses Cl as HCl, changing the surface", "Core levels after a step on amorphous SiO₂ with 4.1 OH per nm²: MCl₃ binds at O–H and loses Cl as HCl, changing the central atom M", "Core levels after a step on amorphous SiO₂ with 4.1 OH per nm²: AlL₃ binds at O–H and loses L as HL, changing the ligand L", "Core levels after a step on amorphous SiO₂ with 4.1 OH per nm²: AlCl₃ monomer loses one Cl after another, the first as it arrives from the gas, changing the number of ligands already lost"], "slab": "The slab was cut from a glass that the learned potential PET-MAD-S 1.6 quenched from the melt, and that r²SCAN+rVV10 relaxed to zero stress. Its lower part is held, and the cut bonds there are capped with H or OH. That potential chose which silanols to condense, and annealed the top, and r²SCAN+rVV10 then chose among several forms. Here its cell has 60 O, 29 Si, 11 H, Al and 2 Cl in all, on 1.45 nm², which makes 0.69 of the added species per nm². This is one patch of 1.5 nm² of one glass, whose sites differ from each other and from other patches'. It has strained small rings, and hollows about 5 Å deep. The clean face is metastable, as a rearranged form of a slab of 101 atoms lies about 1.6 eV lower in r²SCAN+rVV10.", "definition": "A binding energy is the energy that takes one electron out of that atom's core shell, with the other electrons relaxed and the nuclei held, as in the main line of an X-ray photoelectron spectrum (XPS). It counts from the clean face's vacuum level, with the substrate's own lines held where they are on the clean face, as spectra are aligned in practice. A measured spectrum counts from the sample's Fermi level, and so lies several eV lower, so it's the distances between the lines here, the substrate's included, that compare with one. A shift is this line less the other, so that a positive one is a higher binding energy. Its initial-state part is the change in the depth of the shell's Kohn–Sham level without a hole, and its final-state part is the rest, which is negative where the hole is better screened. Satellites, multiplets and vibrations are left out.", "method": "Plane-wave PAW DFT in VASP 6.6.1, in r²SCAN, HSE06 and PBEsol, all on that one structure, with a cutoff of 450 eV, real-space projectors, Gaussian smearing of 0.05 eV, the Γ point, and the Coulomb kernel cut off across the vacuum. The PAW files are O, Si_GW, H, Al_GW and Cl_GW. Each energy is the difference of two self-consistent total energies, with and without the hole (ΔSCF). The hole is spherical and has no spin, and the rest of the core is frozen. The runs have no spin. The electron leaves the slab. Our own classical correction turns the thin slab, with a hole in every cell, into a thick solid with one hole. It treats the hole as a charge in a layered dielectric (after Komsa and Pasquarello, Phys. Rev. Lett. 110, 095505, 2013), whose permittivity is the slab's own answer to a field in r²SCAN. With a hole the bands' fillings are held, with few or no empty bands, so VASP's warnings of too few bands and of their order are expected. The energy is minimised until a step gains under 3 meV, or for at most 16 steps (twice, if those still gain over 30), in PBEsol from the ground state's orbitals, and then in each other functional from the last one's. That aims at the state which grows out of the ground state, though where the hole pulls an empty level down, electrons can drift into it. Charges are Bader's, from critic2, and count the hole's own. They're only a rough guide to a shift, since a hole makes its atom's basin swell, and the border between two atoms of one element moves easily. So a species' gain of Bader electrons overstates what the hole draws from the slab, most of all where its atom is bonded to the surface. A bond here is a distance within about 0.4 Å of the sum of two covalent radii. For H that is 0.3 Å, so a line's fragment may be named without an H that bridges to the surface.", "scale": "The calculation gives only differences, so each functional is made to match one measured line of each element, which no shift depends on: Al 2p3/2 at 72.7 eV from the Fermi level in aluminium (as given by Preobrajenski et al., 2021), with HSE06 made to match r²SCAN on AlCl3 gas instead; Cl 2p3/2 at 207.39 eV in HCl gas (as given by Beach, 1985); O 1s at 539.9 eV in H2O gas (as given by Ozaki et al., 2016); Si 2p3/2 at 107.1 eV in SiH4 gas (our estimate from the 107.3 eV that Ozaki et al., 2016 give for Si 2p, which we take for the doublet's centre). ", "known_errors": "Our lab check was on OH, water and small molecules on oxides, half of them on TiO₂. r²SCAN missed 14 measured shifts between two lines of one element in one sample by 0.30 eV on average, or 11% of their mean size (HSE06 by 0.31 eV and PBEsol by 0.29 eV), and by 1.1 at most, and had the right sign in 14 of the 14 of 0.2 eV or more. It missed 4 distances between lines of unlike elements by 0.34 eV on average, or 0.16% (HSE06 by 0.26 eV and PBEsol by 0.53 eV), and by 0.5 at most. That met our own marks. It had no case like this one, with such a species on this sort of substrate, so these values' errors may be larger. The scale of Al is set in a metallic crystal, and carries over to other materials less well. On such scales r²SCAN's binding energies of gases were off from measurements by -0.1 to +0.1 eV for Sn, -1.2 to -0.3 eV for Ti, -1.1 to -0.3 eV for Cr, +0.3 to +0.4 eV for Fe and +0.2 to +0.9 eV for Co (at most 0.3%), and no other element was tested. A distance between such a line and another element's has that error too, and shifts between like compounds should be surer. On the molecules by which we chose the PAW files, r²SCAN's shifts differed on average from those of all-electron PySCF, whose whole core relaxes, by 0.15 eV for Al (6%; 6 molecules; 0.09 eV in the final-state part alone), 0.09 eV for Cl (3%; 7 molecules; 0.03 eV in the final-state part alone), 0.03 eV for O (2%; 8 molecules; 0.05 eV in the final-state part alone) and 0.18 eV for Si (7%; 6 molecules; 0.11 eV in the final-state part alone). In tests on a few insulators and semiconductors, a line moved by 0.03 eV on average and 0.16 at most with the holes twice as far apart, at the same coverage (21 holes, in PBEsol); by 0.03 eV on average and 0.10 at most with a thicker slab (9 holes, in PBEsol); by 0.01 eV on average and 0.08 at most with a finer k-mesh (15 holes, in PBEsol); by 0.03 eV on average and 0.13 at most with a cutoff of 600 eV and exact projectors (9 holes, in r²SCAN). Between our thin slabs of one compound, the distance of the substrate's own lines from each other varies by up to about 0.4 eV (0.7 in SrTiO₃). No shift of a surface species from a free molecule was checked against measurements, and such a one also has the error of the face's vacuum level. The lines are for this coverage, and include the field of the species in the other cells. In three PBEsol tests outside metals, a quarter of the coverage moved a line by 0.14 to 0.37 eV, or 14 to 27% of the species' change to the vacuum level. A line also depends on its structure: bonds 0.02 Å shorter moved one molecule's Hf 4f by 0.22 eV.", "substrate": {"about": "Its own lines are of a hole on one atom near the clean slab's middle, which is only 5 Å under its outermost atoms, moved by their initial-state shifts to the mean of that element's atoms there.", "binding_energy_eV": {"Si 2p3/2": {"r²SCAN": 108.86, "HSE06": 108.91, "PBEsol": 108.59}, "O 1s": {"r²SCAN": 538.2, "HSE06": 538.17, "PBEsol": 538.16}}, "standard_deviation_of_those_atoms'_levels_in_r²SCAN_eV": {"Si": 0.18, "O": 0.16}, "electronic_permittivity_in_the_slab's_middle_in_r²SCAN": 2.3, "change_of_the_vacuum_level_from_the_clean_face's_in_r²SCAN_eV": 0.53}, "lines": [{"line": "Al 2p3/2", "atom": "Al1", "which_is": "Al in AlCl2, bonded to 2 Cl, and to 2 O of the surface", "atoms_like_it_with_itself": 1, "bond_lengths_ang": {"Cl": [2.09, 2.14], "surface O": [1.72, 1.89]}, "height_over_the_clean_face's_outermost_heavy_atom_ang": 0.7, "binding_energy_eV": {"r²SCAN": 80.83, "HSE06": 80.8, "PBEsol": 80.57}, "shifts": [{"from": "free AlCl3's Al bonded to 3 Cl", "eV": {"r²SCAN": -1.81, "HSE06": -1.84, "PBEsol": -1.83}, "initial-state_part_in_r²SCAN_eV": -1.23, "final-state_part_in_r²SCAN_eV": -0.58}], "in_r²SCAN": {"bader_charge_without_and_with_the_hole_e": [2.44, 2.76], "species'_gain_of_bader_electrons_with_the_hole": 0.26, "correction_for_the_hole's_images_already_included_eV": 2.46}}, {"line": "Cl 2p3/2", "atom": "Cl2", "which_is": "Cl in AlCl2, bonded to Al", "atoms_like_it_with_itself": 1, "bond_lengths_ang": {"Al": [2.09]}, "height_over_the_clean_face's_outermost_heavy_atom_ang": 2.2, "binding_energy_eV": {"r²SCAN": 204.71, "HSE06": 204.71, "PBEsol": 204.71}, "shifts": [{"from": "free AlCl3's Cl bonded to Al", "eV": {"r²SCAN": -1.72, "HSE06": -1.72, "PBEsol": -1.73}, "initial-state_part_in_r²SCAN_eV": -1.15, "final-state_part_in_r²SCAN_eV": -0.57}], "in_r²SCAN": {"bader_charge_without_and_with_the_hole_e": [-0.8, 0.05], "species'_gain_of_bader_electrons_with_the_hole": 0.1, "correction_for_the_hole's_images_already_included_eV": 2.57}}, {"line": "Cl 2p3/2", "atom": "Cl3", "which_is": "Cl in AlCl2, bonded to Al", "atoms_like_it_with_itself": 1, "bond_lengths_ang": {"Al": [2.14]}, "hydrogen_bonds": ["accepted from O, 2.39 Å from the H", "accepted from O, 2.34 Å from the H"], "height_over_the_clean_face's_outermost_heavy_atom_ang": 1.5, "binding_energy_eV": {"r²SCAN": 205.46, "HSE06": 205.45, "PBEsol": 205.47}, "shifts": [{"from": "free AlCl3's Cl bonded to Al", "eV": {"r²SCAN": -0.97, "HSE06": -0.98, "PBEsol": -0.97}, "initial-state_part_in_r²SCAN_eV": -0.26, "final-state_part_in_r²SCAN_eV": -0.71}], "in_r²SCAN": {"bader_charge_without_and_with_the_hole_e": [-0.79, 0.03], "species'_gain_of_bader_electrons_with_the_hole": 0.12, "correction_for_the_hole's_images_already_included_eV": 2.5}}, {"line": "O 1s", "atom": "O4", "which_is": "surface O bonded to H and Si, and to Al of the species", "atoms_like_it_with_itself": 1, "bond_lengths_ang": {"H": [1.01], "Si": [1.68], "species Al": [1.89]}, "hydrogen_bonds": ["donated to O, 1.58 Å from the H"], "height_over_the_clean_face's_outermost_heavy_atom_ang": -0.5, "binding_energy_eV": {"r²SCAN": 539.61, "HSE06": 539.6, "PBEsol": 539.5}, "shifts": [{"from": "the substrate's own line", "eV": {"r²SCAN": 1.4, "HSE06": 1.43, "PBEsol": 1.34}, "initial-state_part_in_r²SCAN_eV": 1.13, "final-state_part_in_r²SCAN_eV": 0.27}], "in_r²SCAN": {"bader_charge_without_and_with_the_hole_e": [-1.58, -0.92], "correction_for_the_hole's_images_already_included_eV": 2.34}}, {"line": "O 1s", "atom": "O5", "which_is": "surface O bonded to Si, and to Al of the species", "atoms_like_it_with_itself": 1, "bond_lengths_ang": {"Si": [1.59], "species Al": [1.72]}, "height_over_the_clean_face's_outermost_heavy_atom_ang": -0.3, "binding_energy_eV": {"r²SCAN": 537.12, "HSE06": 537.1, "PBEsol": 537.14}, "shifts": [{"from": "the substrate's own line", "eV": {"r²SCAN": -1.08, "HSE06": -1.07, "PBEsol": -1.02}, "initial-state_part_in_r²SCAN_eV": -1.14, "final-state_part_in_r²SCAN_eV": 0.06}], "in_r²SCAN": {"bader_charge_without_and_with_the_hole_e": [-1.61, -0.88], "correction_for_the_hole's_images_already_included_eV": 2.34}}], "agreement_of_the_functionals": {"shifts_whose_sign_they_agree_on": 5, "shifts_whose_sign_they_disagree_on": 0, "their_mean_span": "0.04 eV, or 3% of the shifts' mean size"}, "clean_face's_top_atoms'_binding_energies_in_r²SCAN_eV": ["O bonded to H and Si, 0.0 Å deep: 537.80", "O bonded to H and Si, 0.4 Å deep: 538.92", "O bonded to 2 Si, 2.8 Å deep: 538.15"], "structure": {"about": "In Å, with z along the outward normal. The atoms with lines are numbered, and the rest of the species and the slab's nearest atoms follow.", "cell_ang": [[12.048, 0.0, 0.0], [-0.184, 12.041, 0.0], [0.0, 0.0, 23.0]], "atoms": ["Al1 0.00 0.00 0.00", "Cl2 -0.43 1.43 1.47", "Cl3 -0.01 -2.01 0.75", "O4 -1.41 0.10 -1.26", "O5 1.32 0.33 -1.04", "H -2.05 -0.68 -1.22", "Si 1.35 1.56 -2.05", "Si -1.61 1.47 -2.22", "H -2.16 -2.35 -0.08", "H 1.29 -3.56 -0.52", "O -2.61 -2.11 -0.91", "O -0.16 2.17 -2.19", "O -2.76 2.35 -1.55", "O 2.32 2.77 -1.51", "O 1.84 1.11 -3.56", "O -1.93 1.00 -3.75", "O 1.41 -4.29 -1.15", "O -2.73 -2.24 -3.44", "H -2.84 3.30 -1.71", "Si -2.48 -3.18 -2.13"]}, "run_times": ["the ground state of a slab in VASP, in PBEsol and then r²SCAN and then HSE06, with its answer to a field (103 atoms): 825 s on 16 vCPUs (Intel Xeon).", "a core hole of a slab in VASP, in PBEsol and then r²SCAN and then HSE06, 5 runs (103 atoms): 364 to 577 s each on 16 vCPUs (AMD EPYC, Intel Xeon)."]}